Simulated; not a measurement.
{"formula": "La4Ru2Zn3", "space_group": "C2/m", "property": "Bader charges", "method": {"name": "r²SCAN, with Bader's analysis of the density", "program": "our DFT code", "known_error": "In our tests on over 100 crystals, our DFT code's and VASP's mean charges of an element differed by 0.01 e in the median, and by about 0.3 e at most, in perchlorates, where our DFT code's match a calculation with all the electrons."}, "notes": ["Sites are numbered by element in the order of the structure's list, and are given only where an element's atoms differ by 0.05 e or more.", "A Bader charge is not an oxidation state: in a salt it's usually smaller, and in an alloy it also counts how the atoms share the space.", "Our own script averages the atoms' charges, and gives any maximum of the density on a bond between two like atoms of a non-metal or metalloid to those atoms.", "Electrons between the atoms, as in an electride, count as an atom's unless the density has a maximum there."], "structure": {"cell": {"a": 16.309, "b": 4.064, "c": 7.477, "beta": 115.84}, "sites": [["La", "4i", 0.2209, 0, 0.1825], ["La", "4i", 0.431, 0, 0.6212], ["Ru", "4i", 0.4156, 0, 0.0565], ["Zn", "2a", 0, 0, 0], ["Zn", "4i", 0.1005, 0, 0.7365]], "relaxed_in": "r²SCAN", "starting_structure": "a calculated one from the Alexandria database"}, "values": {"mean_charges_e": {"La": 1.0, "Ru": -1.16, "Zn": -0.56}, "charges_of_unlike_sites_e": {"Zn1": -0.23, "Zn2": -0.73}, "mean_basin_volumes_Å3": {"La": 28.2, "Ru": 23.4, "Zn": 21.1}}, "ground_state": {"method": "r²SCAN", "program": "our DFT code", "energy_above_hull_meV_per_atom": 80, "magnetic_order": "none"}, "run_times": {"this_property": ["Our DFT code, r²SCAN single point with Bader charges (9 atoms, 384 k-points): 19 s on 16 vCPUs (AMD EPYC)."]}}